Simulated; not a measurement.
{"formula": "CrMnFe2", "space_group": "F-43m", "property": "magnetic ground state among collinear orders", "method": {"name": "r²SCAN", "program": "dft", "known_error": "On metals of V to Ni other than oxides and halides in our tests, it told rightly whether a magnet has a net moment or is an antiferromagnet in 82 of 96, made strong magnets' net moments 14% too large on average, and gave moments to 13 of 22 that have no magnetic order. Its competing phases and elements may have used any of our builds. Put on one zero, their energies agreed within 0.13 meV per atom in nine of ten, but about one magnetic run in fifty ended in another state."}, "notes": ["The moments are spins alone, and a site's is that within a sphere whose radius is about 0.4 of its atom's shortest bond.", "A label such as Fe1 counts that element's sites, in the structure's order.", "The polarisation is averaged over about 0.1 eV.", "Moments that are too large can reverse the polarisation's sign, as they do in iron.", "r²SCAN puts the magnetic metals Cr, Fe and Co too low in energy beside many of their compounds, so one that has been made can seem unstable, most of all where that element is among its competing phases.", "In our tests r²SCAN made most magnetic metals' net moments too large, a few by over half. A weak moment can be several times too large, and even a large one may not be real."], "caution": "Some of these results are doubtful; see the notes after them.", "structure": {"cell": {"a": 5.83}, "sites": [["Cr", "4a", 0, 0, 0], ["Mn", "4c", 0.25, 0.25, 0.25], ["Fe", "4b", 0.5, 0.5, 0.5], ["Fe", "4d", 0.75, 0.75, 0.75]], "relaxed_in": "r²SCAN", "starting_structure": "a calculated one from the Open Quantum Materials Database"}, "values": {"magnetic_order": "ferrimagnetic", "kind_of_order_is_decided_in_this_method": true, "net_moment_μB_per_formula_unit": 4.97, "magnetisation_T": 1.17, "site_moments_μB": {"Cr": -2.79, "Mn": 3.19, "Fe1": 2.3, "Fe2": 2.79}, "spin_polarisation_at_fermi_level_percent": 80, "list_of_orders": [{"order": "the ground state's order (spins opposed in all of the Cr–Mn pairs at 2.52 Å, all of the Cr–Fe2 pairs at 2.52 Å and none of the Fe1–Mn pairs at 2.52 Å)", "energy_meV_per_magnetic_atom": 0}, {"order": "Cr and Fe opposed to Mn (spins opposed in all of the Cr–Mn pairs at 2.52 Å, none of the Cr–Fe2 pairs at 2.52 Å and all of the Fe1–Mn pairs at 2.52 Å)", "energy_meV_per_magnetic_atom": 187}, {"order": "spins opposed in 3/4 of the Cr–Mn pairs at 2.52 Å, 1/4 of the Cr–Fe2 pairs at 2.52 Å and 1/4 of the Fe1–Mn pairs at 2.52 Å", "energy_meV_per_magnetic_atom": 190}, {"order": "Cr and Mn opposed to Fe (spins opposed in none of the Cr–Mn pairs at 2.52 Å, all of the Cr–Fe2 pairs at 2.52 Å and all of the Fe1–Mn pairs at 2.52 Å)", "energy_meV_per_magnetic_atom": 271}]}, "ground_state": {"method": "r²SCAN", "program": "dft", "energy_above_hull_meV_per_atom": 77}, "notes_on_the_results": {"notes": ["By their coarse meshes of k-points, the list's energies can be several meV off.", "Spins are opposed in all of the Cr–Fe2 pairs at 2.52 Å and in all of the Cr–Mn pairs at 2.52 Å.", "This is the lowest state found from 26 collinear starts. The list's distances and energies, per Cr or Mn or Fe atom, are from rougher runs with fewer k-points, on the structure relaxed from parallel spins. Some spins of a parallel start turned over by themselves, so there is no relaxed parallel state to compare with. The list leaves out further states, from +193 up."]}}